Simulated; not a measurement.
{"formula": "Cs2LiScCl6", "space_group": "R-3m", "property": "point defect", "of": {"defect": "Mg on Li's site"}, "method": {"name": "DD-RSH-CAM supercell at one k-point, with the atoms held where r²SCAN+rVV10 left them after a search in PBEsol, and corrected for its size", "program": "VASP 6.6.1, with our DFT code for the band gap and the permittivities, and pydefect 0.10.1 for the correction", "known_error": "Seventeen donors' levels were 0.19 eV from measured ones on average, but the six deeper than 0.1 eV were 0.4 off and the worst 1.7."}, "notes": ["Charges from +1 to −1 were calculated, in a supercell of 60 atoms whose images lie 12.5 Å apart. There, at one mean-value k-point, away from Γ, VASP relaxed nine defect structures with PBEsol, and then, with r²SCAN+rVV10, the best at each charge that the defect held. A relaxation stops, often at its first step in the second functional, once it is predicted to gain under 4 meV more in the first or 8 meV in the second, and that gain is counted. One that runs out of steps may have up to 50 meV left. The size correction (after Kumagai and Oba) uses a static permittivity of 7.4 to 8.5 by axis.", "Only the nearest neighbours are listed, so longer bonds may be left out.", "The remaining notes are on the crystal's structure and ground state.", "The gap of a halide in r²SCAN+rVV10 is typically 25 to 35% too narrow, by our tests."], "caution": "Some of these results are doubtful; see the notes after them.", "values": {"host_band_gap_eV": 7.77, "stable_charges": [1, 0], "further_charges_may_be_stable": true, "transition_levels": [{"charges": "+1/0", "above_valence_band_eV": 6.15, "below_conduction_band_eV": 1.63}]}, "structure": {"cell": {"a": 7.224, "c": 35.647}, "sites": [["Cs", "6c", 0, 0, 0.1261], ["Cs", "6c", 0, 0, 0.2893], ["Li", "6c", 0, 0, 0.4109], ["Sc", "3a", 0, 0, 0], ["Sc", "3b", 0, 0, 0.5], ["Cl", "18h", 0.1588, 0.8412, 0.4583], ["Cl", "18h", 0.1627, 0.8373, 0.0401]], "relaxed_in": "r²SCAN+rVV10", "starting_structure": "a measured one from the Crystallography Open Database"}, "ground_state": {"method": "r²SCAN+rVV10", "program": "our DFT code", "energy_above_hull_meV_per_atom": 0, "magnetic_order": "none"}, "notes_on_the_results": {"notes": ["VASP then ran DD-RSH-CAM on three of the defect's structures and on the perfect cell, with the atoms held. Those are the states that were stable in r²SCAN or might become so, and the hybrid hasn't tested any other charge. The valence-band top is the perfect cell's highest level, moved by r²SCAN's step from its k-point to the true top, and the gap of 7.8 eV is DD-RSH-CAM's by our DFT code. DD-RSH-CAM's share of exact exchange falls from 100% at short range to 34% at long range, which is the inverse of the crystal's electronic permittivity, and is half way between at 0.4 Å.", "As the Fermi level rises through the gap, the defect's charge goes from +1 to 0. (+1/0) lies 6.15 eV above the valence-band top and 1.63 eV below the conduction-band bottom. No negative state was found to be stable in the gap (but no starting structure put a second electron into the first one's distortion).", "Counting from the valence-band top, the study from r²SCAN+rVV10's energies, in HSE06's gap of 5.4 eV, has (+1/0) at 4.17 eV. That puts (+1/0) 1.24 eV below HSE06's conduction-band bottom. That study's energy at a charge of 0 isn't plain r²SCAN's, whose self-interaction tends to spread a carrier. The trapped electron's energy is taken from its orbital, as calculated in the same structure without that carrier.", "At a charge of +1, it has 6 Cl at 2.45 to 2.54 Å, where Li had 6 Cl at 2.52 to 2.61 Å. At a charge of 0, with one unpaired electron and 99% of the atoms' spin on one Sc, it has 6 Cl at 2.48 to 2.52 Å, where Li had 6 Cl at 2.52 to 2.61 Å.", "With self-interaction taken out, the study in r²SCAN traps an electron 1.24 eV from the conduction-band bottom, at a charge of 0. Methods can differ by half an eV or more on such a carrier, even on one structure.", "At a charge of −1 the extra electrons spread widely from each of the search's usual starting structures that settled in PBEsol, whose conduction band lies too low. A DX centre isn't ruled out."]}, "run_times": {"this_property": ["Our DFT code, r²SCAN DFPT permittivity and Born charges with their ground state (20 atoms, 25 k-points, further k-points of its own for the field's response): 18 s on 16 vCPUs (AMD EPYC).", "Our DFT code, RPA@r²SCAN dielectric matrix at one q-point with its ground state (20 atoms, 4 k-points, 2,240 empty bands, 100 eV screening cutoff): 3.0 min on 16 vCPUs (Intel Xeon).", "Our DFT code, DD-RSH-CAM single point (20 atoms, 16 k-points): 65 s on 16 vCPUs (Intel Xeon).", "Our DFT code, r²SCAN single point, 2 runs (20 atoms): 8 s (25 k-points) and 22 s (108 k-points) on 4 vCPUs (AMD EPYC).", "Our DFT code, r²SCAN single point with band energies (20 atoms, 25 k-points, bands at 26 k-points): 11 s on 16 vCPUs (AMD EPYC).", "Our DFT code, r²SCAN single point with band energies (20 atoms, 25 k-points, bands at 3 k-points): 10 s on 4 vCPUs (AMD EPYC).", "Our DFT code, HSE06 single point (20 atoms, 16 k-points): 31 s on 16 vCPUs (AMD EPYC).", "Our DFT code, r²SCAN single point with band energies (20 atoms, 32 k-points, bands at 4 k-points): 24 s on 4 vCPUs (Intel Xeon).", "Our DFT code, r²SCAN DFPT Γ-point phonons, permittivity and Born charges with their ground state (20 atoms, 25 k-points, further k-points of its own for the field's response): 31 s on 16 vCPUs (AMD EPYC).", "pydefect, finite-size charge corrections, 15 runs: 2 to 3 s each on 4 vCPUs (AMD EPYC), summing to 43 s.", "Its runs, timed or not, include those on the perfect crystal, and the semilocal search for the defect's structures."]}}